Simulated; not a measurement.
{"formula": "DyB2C2", "space_group": "P4/mbm", "property": "surface energy and work function", "of": {"face": "(0 0 1)", "termination": "half a plane of Dy, with B2C2 at 1.78 Å beneath it as cut"}, "method": {"name": "r²SCAN on a slab", "program": "our DFT code", "known_error": "In our r²SCAN tests, work functions were 0.2 eV too low on average and up to 0.7 (37 faces of 16 crystals), and five elements' mean surface energies within 21% of measurement; compounds' are untested."}, "notes": ["The surface stress is rough: in our test on one face of a metal, it went from 0.8 to 1.9 N/m with the mesh and the thickness.", "The cut leaves half of one plane on each side, and a face that ends in a whole plane can have very different values.", "The cut breaks 28.1 Dy–B (2.73 Å) and 28.1 Dy–C (2.68 Å) bonds per nm², for the two new faces together.", "The slab is bare and stoichiometric. A learned potential (PET-OMat) chose its cut and starting positions, from which r²SCAN relaxed it. A reconstruction may have been missed, and no other thickness was tried.", "The remaining notes are on the crystal's structure and ground state.", "Dy is calculated as trivalent, with its 4f electrons held in the core, so their moment and levels are left out. Its PAW file is pslibrary's, regenerated with an added f projector that was set by agreement with VASP."], "structure": {"cell": {"a": 5.331, "c": 3.563}, "sites": [["Dy", "2a", 0, 0, 0], ["B", "4h", 0.1364, 0.6364, 0.5], ["C", "4h", 0.3378, 0.8378, 0.5]], "relaxed_in": "r²SCAN", "starting_structure": "a measured one from the Crystallography Open Database", "slab": {"atoms": 60, "thickness_A": 10.7, "surface_cell": {"a": 7.54, "b": 7.54, "gamma": 90.0}}}, "values": {"surface_energy_J_per_m2": 1.81, "work_function_eV": 3.3, "tensile_surface_stress_averaged_over_directions_N_per_m": 1.5, "outer_atoms_move_out_from_slab_middle_A": {"Dy": -0.15}}, "ground_state": {"method": "r²SCAN", "program": "our DFT code", "energy_above_hull_meV_per_atom": 0, "magnetic_order_without_4f_moments": "none"}, "notes_on_the_results": {"notes": ["Another cut of this face gives 1.86 J/m², as the mean of its two sides."]}, "run_times": {"this_property": ["The learned potential PET-OMat, first guess at the structure, which DFT may not use (10 atoms): 8 s on 4 vCPUs (AMD EPYC).", "The learned potential PET-OMat, screening and relaxations of candidate slabs, 3 runs (at most 112 atoms): from 89 s (1 face) to 5.3 min (12 faces) on 16 vCPUs (AMD EPYC), summing to 8.7 min.", "Our DFT code, r²SCAN relaxation in a fixed cell, 6 runs (cell with vacuum): from 21 s (30 atoms, 49 k-points, 5 steps) to 97 s (80 atoms, 24 k-points, 8 steps) on 16 vCPUs (AMD EPYC), summing to 5.3 min.", "Our DFT code, r²SCAN single point, 12 runs: from 9 s (10 atoms, 2,299 k-points) to 1.9 min (80 atoms, 54 k-points, cell with vacuum) on 16 vCPUs (AMD EPYC), summing to 7.6 min.", "Together these used 5.8 vCPU-hours.", "These runs were for 6 cuts of its faces together."]}}